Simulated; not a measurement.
{"reaction": "Mg(NHMe)2 → MgH(NHMe) + HN=CH2", "what": "β-Hydride elimination from NHMe in bis(methylamido)magnesium, in the gas", "ligands": {"NHMe": "methylamido"}, "about": "Each species is calculated as one uncharged molecule in vacuum, in its lowest form found, whatever its form in a real solid, liquid or vapour. Molecules are chosen to fill series, and some have never been made.", "series": ["β-Hydride elimination from NHMe in M(NHMe)2, in the gas", "β-Hydride elimination from X in MgX2, in the gas"], "method": {"program": "The DFT code, in Gaussian basis sets, with all electrons and scalar relativity (X2C).", "structures": "Shapes, conformers and spins were searched with the learned potential OrbMol-v2. The lowest few of each spin were then relaxed in PBE0-D3(BJ), which also gave the harmonic vibrations. That used x2c-TZVPPall on C and H, and the energies' basis on other atoms.", "energies": "Single points on those structures, each with a search for lower electronic states, in x2c-TZVPPall (quadruple zeta from K on) with added diffuse functions, and with no counterpoise correction. Open shells are unrestricted, and so is a singlet where that lowers it. Each species has the spin that is lowest in ωB97M-V, which is the main method. ωB97M(2) is a double hybrid.", "CCSD(T)": "On restricted Hartree–Fock orbitals, in x2c-TZVPPall, plus MP2's change on going to x2c-QZVPPall with added diffuse functions. Hf to Hg instead have cc-pwCVTZ-PP and cc-pwCVQZ-PP, with core potentials. The valence is correlated, with any shells just under it, and the rest is frozen. It isn't extrapolated to a complete basis.", "thermal_terms": "An ideal gas at 1 bar, of rigid rotors with PBE0-D3(BJ)'s unscaled harmonic vibrations. The entropy of modes under about 100 cm⁻¹ is damped by Grimme's formula. Only one conformer counts, so entropies and free energies of floppy molecules are rough. All the methods share these terms, and the spin–orbit shift.", "charges_and_bond_orders": "Intrinsic charges and spin populations come from the DFT code's own form of intrinsic atomic orbitals, and bond orders are Wiberg–Mayer indices in similar orbitals.", "spin_orbit_coupling": "Only degenerate radicals' first-order lowering is counted, from their PBE0 orbitals, or for a free atom from the DFT code's built-in PBE atom."}, "check_against_measurements": "This kind of step is unchecked, as the check had no such case. On 16 measured enthalpies of reductive elimination (of H2, CH4, SiH4 or a halogen, mostly from groups 13 and 14), ωB97M-V is off by a mean of 11 kJ/mol (3.7%), and passes the marks that were set beforehand.", "check_of_the_search": "Of 139 random reactions that were searched again, with 2.5 times the effort and other random starts, 0 of 263 species and 2 of 32 saddles came out over 4 kJ/mol lower. The largest fall in a barrier was 41 kJ/mol (13%). The reaction enthalpies moved by a mean of 0.1 kJ/mol (0.04%). That leaves out 1 whose repeat hadn't ended.", "products_less_reactants": {"enthalpy_at_298_K_kJ_per_mol": {"ωB97M-V": 144.4, "PBE0-D3(BJ)": 157.2, "r²SCAN-D4": 154.0, "ωB97M(2)": 146.2, "CCSD(T)": 147.4}, "agreement": "The 5 values agree on its sign. They span 13 kJ/mol, or 9% of ωB97M-V's.", "its_parts_kJ_per_mol": {"ωB97M-V electronic energy": 164.2, "spin–orbit shift": 0.0, "PBE0-D3(BJ) zero-point energy": -21.3, "heating to 298 K": 1.5}, "PBE0-D3(BJ)_entropy_at_298_K_J_per_mol_K": 150, "ωB97M-V_Gibbs_energy_at_1_bar_kJ_per_mol": {"298 K": 100, "500 K": 67, "700 K": 35}, "D3(BJ)_dispersion's_part_of_PBE0's_value_kJ_per_mol": 4.9}, "barrier": {"path": "One step, in the reactant's spin, in which a hydrogen moves from the ligand's β carbon to the centre, through a four-membered ring. No other mechanism was searched, and one may be faster.", "search": "It's the lowest found in 24 tries with the learned potential OrbMol-v2, refined in PBE0-D3(BJ). It was followed downhill to both sides in PBE0-D3(BJ) too.", "check_against_measurements": "This reaction counts as unchecked, as the check had too few cases like it. A check on 9 measured activation energies (of β-hydride elimination from alkyls of B, Al and Ga, and of the decay of SiH4, Si2H6 and GeH4) missed its marks, as only 5 gave a saddle in PBE0. With ωB97M-V added for such saddles, 9 of the same cases give one, and ωB97M-V is off by a mean of 10 kJ/mol (6.3%), and most on Si2H6, whose saddle lies under its products. Its changes between like molecules are 83% off, and too few are clear for a verdict.", "notes": ["In enthalpy the saddle lies below the separate products, so parting those takes more than this barrier."], "from_the_separate_reactants_to_the_saddle_without_tunnelling": {"enthalpy_at_298_K_kJ_per_mol": {"ωB97M-V": 132.1, "PBE0-D3(BJ)": 129.3, "r²SCAN-D4": 116.6, "ωB97M(2)": 135.8, "CCSD(T)": 134.7}, "agreement": "The 5 values agree on its sign. They span 19 kJ/mol, or 15% of ωB97M-V's.", "its_parts_kJ_per_mol": {"ωB97M-V electronic energy": 148.1, "spin–orbit shift": 0.0, "PBE0-D3(BJ) zero-point energy": -14.0, "heating to 298 K": -2.0}, "PBE0-D3(BJ)_entropy_at_298_K_J_per_mol_K": -10, "ωB97M-V_Gibbs_energy_at_1_bar_kJ_per_mol": {"298 K": 135, "500 K": 137, "700 K": 138}, "D3(BJ)_dispersion's_part_of_PBE0's_value_kJ_per_mol": -1.1}, "saddle_in_PBE0-D3(BJ)": {"imaginary_wavenumber_cm⁻¹": 377, "breaking": [{"bond": "C–H", "length_Å": 1.966, "order": 0.29}, {"bond": "Mg–N", "length_Å": 2.122, "order": 0.12}], "forming": [{"bond": "Mg–H", "length_Å": 1.803, "order": 0.24}], "moving_hydrogen's_intrinsic_charge_e": -0.53, "centre's_intrinsic_charge_e": 1.58, "atoms_Å": "Mg 0.000 0.000 0.000; C -1.496 -1.889 0.033; N -1.312 -1.259 -1.095; H -2.456 -1.960 0.545; H -0.691 -0.801 1.460; H -0.751 -2.606 0.362; H -2.148 -0.756 -1.378; C 1.792 2.437 0.135; N 1.062 1.442 -0.616; H 1.439 3.464 -0.041; H 2.872 2.433 -0.071; H 1.686 2.259 1.210; H 1.177 1.604 -1.606"}}, "rates": {"method": "Transition-state theory for this one path, with no tunnelling or recrossing. It's capped where the step or its reverse would outrun the collisions of hard spheres 5 Å across. It's the forward rate alone, in the high-pressure limit, so a small molecule at a reactor's pressure can be far slower, and a surface far faster. The rates aren't checked against measurements, and an error of 10 kJ/mol changes one 8-fold at 300 °C. The methods share their entropies, whose error can be tenfold too, and isn't in the spread.", "200 °C": {"log10_of_the_rate_per_s": {"ωB97M-V": -2.1, "PBE0-D3(BJ)": -1.8, "r²SCAN-D4": -0.4, "ωB97M(2)": -2.5, "CCSD(T)": -2.4}, "spread_across_methods_in_powers_of_ten": 2.1, "in_ωB97M-V": {"set_by": "the saddle", "ΔH_kJ_per_mol": 132, "log10_of_the_prefactor_of_exp(−ΔH/RT)_per_s": 12.5}}, "300 °C": {"log10_of_the_rate_per_s": {"ωB97M-V": 0.6, "PBE0-D3(BJ)": 0.8, "r²SCAN-D4": 2.0, "ωB97M(2)": 0.2, "CCSD(T)": 0.3}, "spread_across_methods_in_powers_of_ten": 1.8, "in_ωB97M-V": {"set_by": "the saddle", "ΔH_kJ_per_mol": 132, "log10_of_the_prefactor_of_exp(−ΔH/RT)_per_s": 12.6}}, "400 °C": {"log10_of_the_rate_per_s": {"ωB97M-V": 2.5, "PBE0-D3(BJ)": 2.7, "r²SCAN-D4": 3.7, "ωB97M(2)": 2.2, "CCSD(T)": 2.3}, "spread_across_methods_in_powers_of_ten": 1.5, "in_ωB97M-V": {"set_by": "the saddle", "ΔH_kJ_per_mol": 131, "log10_of_the_prefactor_of_exp(−ΔH/RT)_per_s": 12.7}}}, "species": [{"species": "Mg(NHMe)2", "name": "bis(methylamido)magnesium", "formula": "C2H8MgN2", "spin": "singlet", "starts_relaxed": {"by the learned potential": 32, "by DFT, until clearly higher": 1}, "in_PBE0-D3(BJ)": {"bonds_to_the_centre": [{"ligand": "NHMe", "count": 2, "distances_Å": {"Mg–N": 1.89}, "bond_order": 0.42, "relaxed_force_constant_N_per_m": 271, "ligand's_intrinsic_charge_e": -0.81}], "angles_degrees": {"N–Mg–N": [179]}, "centre's_charge_e": {"intrinsic": 1.62, "Bader": 1.69}, "dipole_moment_D": 0.47, "highest_filled_level_eV": -5.69, "orbital_gap_eV": 4.79, "zero_point_energy_kJ_per_mol": 278.5, "entropy_at_298_K_J_per_mol_K": 373, "strongest_harmonic_infrared_bands_[cm⁻¹,km/mol]": [[739, 108], [1137, 216], [2969, 291], [3001, 105], [3057, 89]], "atoms_Å": "Mg 0.000 0.000 0.000; C -1.489 -2.466 0.914; N -1.412 -1.250 0.134; H -2.305 -2.459 1.651; H -0.566 -2.617 1.485; H -1.619 -3.369 0.301; H -2.271 -1.122 -0.381; C 1.708 2.386 0.728; N 1.417 1.247 -0.116; H 1.700 3.341 0.186; H 2.681 2.313 1.235; H 0.959 2.479 1.521; H 2.114 1.175 -0.842"}}, {"species": "MgH(NHMe)", "name": "hydrido(methylamido)magnesium", "formula": "CH5MgN", "spin": "singlet", "starts_relaxed": {"by the learned potential": 24, "by DFT, until clearly higher": 3}, "in_PBE0-D3(BJ)": {"bonds_to_the_centre": [{"ligand": "H", "count": 1, "distances_Å": {"Mg–H": 1.698}, "bond_order": 0.6, "relaxed_force_constant_N_per_m": 152, "ligand's_intrinsic_charge_e": -0.58}, {"ligand": "NHMe", "count": 1, "distances_Å": {"Mg–N": 1.893}, "bond_order": 0.36, "relaxed_force_constant_N_per_m": 268, "ligand's_intrinsic_charge_e": -0.83}], "angles_degrees": {"H–Mg–N": [180]}, "centre's_charge_e": {"intrinsic": 1.41, "Bader": 1.6}, "dipole_moment_D": 0.6, "highest_filled_level_eV": -5.74, "orbital_gap_eV": 5.11, "zero_point_energy_kJ_per_mol": 152.1, "entropy_at_298_K_J_per_mol_K": 295, "strongest_harmonic_infrared_bands_[cm⁻¹,km/mol]": [[331, 256], [342, 270], [1131, 93], [1634, 203], [2971, 138]], "atoms_Å": "Mg 0.000 0.000 0.000; H -1.135 -0.661 1.077; C 1.034 1.502 -2.413; N 1.260 0.740 -1.203; H 1.438 1.019 -3.313; H 1.460 2.515 -2.374; H -0.039 1.631 -2.592; H 2.253 0.633 -1.053"}}, {"species": "HN=CH2", "name": "methanimine", "formula": "CH3N", "smiles": "C=N", "spin": "singlet"}], "run_times": ["search over shapes, conformers and spins, with the learned potential OrbMol-v2, 3 runs (5 to 13 atoms): 16 to 56 s each on 4 vCPUs (AMD EPYC).", "PBE0-D3(BJ) relaxations and vibrations, in the DFT code, 3 runs (5 to 13 atoms): 31 to 65 s each on 4 vCPUs (AMD EPYC).", "single points in four functionals, with PBE0's charges and bond orders, in the DFT code, 4 runs (5 to 13 atoms): 21 to 97 s each on 4 vCPUs (AMD EPYC).", "CCSD(T) in a triple-zeta basis, and MP2 in a quadruple-zeta one, in the DFT code, 2 runs (13 atoms): 40 to 45 s each on 16 vCPUs (AMD EPYC).", "CCSD(T) in a triple-zeta basis, and MP2 in a quadruple-zeta one, in the DFT code (8 atoms): 15 s on 8 vCPUs (AMD EPYC).", "CCSD(T) in a triple-zeta basis, and MP2 in a quadruple-zeta one, in the DFT code (5 atoms): 10 s on 4 vCPUs (AMD EPYC).", "search for the saddle point, with the learned potential OrbMol-v2 (13 atoms): 159 s on 4 vCPUs (AMD EPYC).", "PBE0-D3(BJ) saddle search and vibrations, in the DFT code (13 atoms): 218 s on 4 vCPUs (AMD EPYC)."]}